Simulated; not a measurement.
{"formula": "Cs3RbTc2O8", "space_group": "C2/m", "property": "relaxed structure and formation energy", "method": {"name": "r²SCAN", "program": "dft", "known_error": "On oxides and halides in our tests, it missed measured formation enthalpies by 0.07 eV per atom and volumes by 1% on average. Its competing phases and elements may have used any of our builds. Put on one zero, their energies agreed within 0.13 meV per atom in nine of ten, but about one magnetic run in fifty ended in another state."}, "notes": ["A learned potential took the relaxation's first steps, and DFT finished it. No distortion of lower symmetry was looked for, except any that an order of spins or orbitals brings, so the crystal may be unstable against one.", "The hull is built from a list of measured and predicted phases of these elements, in the same method. Most of those were relaxed by a learned potential and then loosely by DFT, which in a few left the potential's cell as it was.", "In our tests the cohesive energies of 22 transition metals missed by 0.4 eV per atom on average, and a compound carries its elements' errors in proportion.", "The density takes Tc's mass number as 98.", "A label such as Cs1 counts that element's sites, in the structure's order.", "The formation energy is relative to bcc Cs, bcc Rb, hcp Tc and O₂ molecules.", "Our list of phases has no other structure of this formula, so none was compared.", "Technetium has no stable isotope, so this crystal is radioactive.", "r²SCAN can choose the wrong magnetic order, or give one to a crystal that really has none."], "caution": "Some of these results are doubtful; see the notes after them.", "structure": {"cell": {"a": 11.264, "b": 6.538, "c": 8.482, "beta": 90.3}, "sites": [["Cs", "2a", 0, 0, 0], ["Cs", "4i", 0.3344, 0, 0.3372], ["Rb", "2c", 0, 0, 0.5], ["Tc", "4i", 0.3324, 0, 0.7925], ["O", "4i", 0.1839, 0, 0.7197], ["O", "4i", 0.3238, 0, 0.998], ["O", "8j", 0.0933, 0.2851, 0.2881]], "relaxed_in": "r²SCAN", "before_relaxation": {"source": "a calculated one from the Alexandria database", "space_group": "P-3m1", "cell": {"a": 6.673, "c": 8.641}, "sites": [["Cs", "1a", 0, 0, 0], ["Cs", "2d", "1/3", "2/3", 0.3254], ["Rb", "1b", 0, 0, 0.5], ["Tc", "2d", "1/3", "2/3", 0.7864], ["O", "2d", "1/3", "2/3", 0.9918], ["O", "6i", 0.1879, 0.8121, 0.7118]]}}, "values": {"formation_energy_eV_per_atom": -1.852, "energy_above_hull_meV_per_atom": 7, "cohesive_energy_eV_per_atom": 4.57, "band_gap_eV": 0.16, "gap_is_direct": false, "least_direct_gap_eV": 0.17, "density_g_per_cm3": 4.3, "volume_Å3_per_atom": 22.31, "magnetic_order": "ferromagnetic", "kind_of_order_is_decided_in_this_method": false, "net_moment_μB_per_formula_unit": 2.0, "dimensions_of_bonding": 3, "is_polar": false, "nearest_neighbours_Å": {"Tc–O": 1.75, "Rb–O": 2.78, "Cs–O": 2.88}, "neighbours": {"Cs1": "12 O (6 at 3.16 to 3.24 and 6 at 3.65 to 3.82 Å)", "Cs2": "10 O (1 at 2.88 and 9 at 3.27 to 3.67 Å)", "Rb": "6 O (2 at 2.78 and 4 at 2.80 Å) [RbO₆ octahedron, angles 81 to 99°]", "Tc": "4 O (1 at 1.75, 2 at 1.77 and 1 at 1.78 Å) [TcO₄ tetrahedron, angles 105 to 114°]", "O1 and O3": "1 Tc at 1.77 to 1.78 Å, 1 Rb at 2.78 to 2.80 Å and 4 Cs at 3.16 to 3.67 Å", "O2": "1 Tc at 1.75 Å and 4 Cs (1 at 2.88, 1 at 3.65 and 2 at 3.82 Å)"}, "shortest_distances_of_other_pairs_Å": {"Cs–Tc": 3.86}, "lowest_mixture_of_other_formulas": [{"formula": "Cs2TcO4", "space_group": "Pnma", "share_of_atoms": 0.75, "formation_energy_eV_per_atom": -1.865, "structure_is_by_analogy": true}, {"formula": "Rb2TcO4", "space_group": "P2_1/c", "share_of_atoms": 0.25, "formation_energy_eV_per_atom": -1.841, "structure_is_by_analogy": true}], "energy_above_that_mixture_meV_per_atom": 7}, "notes_on_the_results": {"notes": ["Another state ties with parallel spins, which are shown by convention.", "The crystal's relaxation began in space group P-3m1 with 14 atoms in the primitive cell, and didn't keep that symmetry.", "The magnetic order is undecided, since the lowest states are too close to rank with confidence.", "The starting structure's symmetry leaves electrons in a partly filled degenerate level, so strains that split it were tried too, and led to this state.", "The band gap is indirect, from the zone-boundary point k = (1, 0, −0.5) to the zone-boundary point k = (1, 0, 0). Both edges of the gap belong to the majority spin. The least direct gap within one spin lies at the zone-boundary point k = (1, 0, 0). Here k is in the reciprocal axes of the conventional cell.", "Without a U, the gap in r²SCAN of a compound with moments on an open d shell can be several times too narrow."]}, "run_times": {"relaxation_and_ground_state": ["The learned potential PET-MAD, first guess at the structure, which DFT may not use (14 atoms): 7 s on 4 vCPUs (AMD EPYC).", "r²SCAN single point, 5 runs (14 atoms): from 10 s (100 k-points, light settings) to 39 s (100 k-points, spin-polarised, light settings) on 4 vCPUs (Intel Xeon), summing to 98 s.", "r²SCAN single point, 20 runs (spin-polarised): from 8 s (14 atoms, 96 k-points, light settings) to 72 s (28 atoms, 72 k-points) on 16 vCPUs (Intel Xeon), summing to 6.6 min.", "r²SCAN relaxation, 4 runs (spin-polarised): from 17 s (14 atoms, 144 k-points, 2 steps) to 74 s (14 atoms, 144 k-points, 10 steps) on 16 vCPUs (Intel Xeon), summing to 2.8 min.", "r²SCAN single point with band energies, 2 runs (14 atoms, 144 k-points, spin-polarised): 14 s (bands at 10 k-points) and 38 s (bands at 115 k-points) on 16 vCPUs (Intel Xeon).", "Together these used 2.8 vCPU-hours."]}}